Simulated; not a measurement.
{"formula": "Ba4Mn3ScO12", "space_group": "R-3m", "property": "phonon spectrum", "method": {"name": "harmonic phonons by finite displacements in r²SCAN+U", "program": "The DFT code for the forces and phonopy 4.13 for the interpolation, with our own scripts for the force constants and sums", "known_error": "In our tests on crystals that r²SCAN makes magnetic metals, the highest optical frequency at Γ, without any longitudinal shift, was typically 4% from the measured one and at worst 19% (12 crystals), but it gave a stable ferromagnet (hcp Co) a large imaginary mode in two programs."}, "notes": ["The force constants are from frozen waves at 6 distinct wavevectors, on a superlattice that is at least 11 Å across. The softest waves were calculated again with more k-points.", "Its magnetic state has less symmetry than its space group, as has any distortion that comes with it, which can split modes, and where it makes two kinds of one named point, the softer is listed.", "The electrons are smeared by 0.15 eV, which weakens any anomaly that comes from the Fermi surface.", "The sums over the modes are given whether or not the crystal survives to each temperature, and leave out anharmonicity, thermal expansion, the electrons' part and the spins' part.", "The k-points can move a metal's low modes far: in our tests a denser mesh raised one by half in one metal, and made a large imaginary one real in another.", "An instability that the Fermi surface causes between the calculated wavevectors could be missed, as could a weak one to a uniform strain.", "The Debye temperature is that of a Debye spectrum with the same mean frequency, and can lie far from the usual one, which rests on the sound waves.", "The dispersion's lines are in the reciprocal axes of the conventional cell, and run from Γ up to the wave that doubles the primitive cell. A point with * is interpolated, which is least sure for the lowest branches, and can make a real mode imaginary. The moments make some equivalent directions unlike. Each line is only one of those, and its indices don't say which.", "Wavevectors q are in the reciprocal axes of the conventional cell.", "The remaining notes are on the crystal's structure and ground state.", "r²SCAN+U can choose the wrong magnetic order, or give one to a crystal that really has none."], "caution": "Some of these results are doubtful; see the notes after them.", "values": {"has_imaginary_modes": false, "highest_frequency_cm-1": 718, "optical_frequencies_at_gamma_cm-1": [87, 87, 88, 89, 92, 93, 100, 114, 116, 119, 141, 142, 147, 150, 152, 158, 175, 204, 238, 238, 239, 241, 245, 256, 268, 277, 278, 281, 317, 324, 328, 351, 355, 364, 368, 399, 404, 405, 406, 417, 421, 423, 429, 450, 524, 528, 531, 535, 537, 541, 546, 564, 572, 576, 613, 642, 717], "frequencies_at_zone_boundary_cm-1": {"q = (0, 0, 3/2)": [40, 46, 55, 58, 71, 83, 91, 103, 104, 109, 112, 114, 138, 141, 146, 151, 151, 159, 162, 163, 173, 191, 234, 245, 255, 255, 266, 267, 276, 278, 282, 326, 327, 349, 358, 358, 359, 364, 370, 402, 404, 406, 418, 421, 423, 430, 449, 498, 527, 529, 532, 536, 544, 550, 569, 571, 583, 610, 644, 718], "q = (0, 1/2, 1)": [54, 75, 80, 86, 86, 88, 95, 101, 103, 107, 108, 111, 119, 147, 154, 163, 175, 194, 200, 210, 213, 229, 230, 231, 235, 251, 284, 289, 296, 302, 303, 314, 331, 346, 347, 347, 359, 366, 401, 404, 409, 415, 422, 424, 429, 449, 454, 482, 530, 535, 538, 545, 555, 562, 575, 576, 585, 604, 625, 696], "q = (1/2, 0, 1/2)": [72, 78, 82, 84, 87, 95, 99, 100, 100, 105, 109, 115, 132, 136, 158, 165, 177, 184, 184, 190, 210, 223, 241, 241, 257, 265, 269, 278, 287, 287, 311, 317, 320, 345, 350, 366, 373, 374, 388, 391, 405, 419, 423, 423, 434, 448, 452, 492, 530, 534, 536, 549, 552, 571, 572, 576, 584, 594, 625, 698]}, "dispersion_cm-1": {"(ζ, 0, 0)": {"ζ = 0": [0, 0, 0, 87, 87, 88, 89, 92, 93, 100, 114, 116, 119, 141, 142, 147, 150, 152, 158, 175, 204, 238, 238, 239, 241, 245, 256, 268, 277, 277, 281, 317, 324, 328, 351, 355, 364, 368, 399, 404, 405, 406, 417, 421, 423, 429, 450, 524, 528, 531, 535, 537, 541, 546, 564, 572, 576, 613, 642, 717], "ζ = 3/4*": [61, 64, 72, 78, 86, 87, 95, 99, 104, 108, 109, 113, 127, 146, 153, 160, 165, 170, 176, 178, 194, 207, 228, 244, 251, 262, 267, 277, 279, 289, 292, 319, 329, 344, 355, 359, 365, 368, 379, 403, 407, 413, 419, 424, 432, 436, 448, 493, 529, 531, 538, 542, 546, 557, 570, 575, 582, 601, 637, 709], "ζ = 3/2": [54, 75, 80, 86, 86, 88, 95, 101, 103, 107, 108, 111, 119, 147, 154, 163, 175, 194, 200, 210, 213, 229, 230, 231, 235, 251, 284, 289, 296, 302, 303, 314, 331, 346, 347, 347, 359, 366, 401, 404, 409, 415, 422, 424, 429, 449, 454, 482, 530, 535, 538, 545, 555, 562, 575, 576, 585, 604, 625, 696]}, "(ζ, ζ, 0)": {"ζ = 0": [0, 0, 0, 87, 87, 88, 89, 92, 93, 100, 114, 116, 119, 141, 142, 147, 150, 152, 158, 175, 204, 238, 238, 239, 241, 245, 256, 268, 277, 277, 281, 317, 324, 328, 351, 355, 364, 368, 399, 404, 405, 406, 417, 421, 423, 429, 450, 524, 528, 531, 535, 537, 541, 546, 564, 572, 576, 613, 642, 717], "ζ = 1/3*": [73, 75, 78, 84, 86, 95, 97, 101, 104, 106, 109, 118, 121, 161, 168, 179, 184, 186, 194, 196, 214, 216, 226, 237, 251, 258, 272, 286, 290, 298, 305, 321, 328, 340, 349, 360, 362, 370, 390, 403, 412, 415, 420, 426, 430, 451, 453, 481, 528, 532, 541, 549, 561, 574, 577, 581, 588, 591, 621, 694], "ζ = 1/2": [54, 75, 80, 86, 86, 88, 95, 101, 103, 107, 108, 111, 119, 147, 154, 163, 175, 194, 200, 210, 213, 229, 230, 231, 235, 251, 284, 289, 296, 302, 303, 314, 331, 346, 347, 347, 359, 366, 401, 404, 409, 415, 422, 424, 429, 449, 454, 482, 530, 535, 538, 545, 555, 562, 575, 576, 585, 604, 625, 696]}, "(0, 0, ζ)": {"ζ = 0": [0, 0, 0, 87, 87, 88, 89, 92, 93, 100, 114, 116, 119, 141, 142, 147, 150, 152, 158, 175, 204, 238, 238, 239, 241, 245, 256, 268, 277, 277, 281, 317, 324, 328, 351, 355, 364, 368, 399, 404, 405, 406, 417, 421, 423, 429, 450, 524, 528, 531, 535, 537, 541, 546, 564, 572, 576, 613, 642, 717], "ζ = 3/4*": [24, 25, 52, 72, 73, 85, 92, 99, 100, 104, 115, 117, 124, 138, 142, 148, 152, 155, 159, 167, 189, 222, 235, 242, 249, 253, 253, 267, 275, 280, 286, 322, 324, 340, 350, 357, 361, 365, 387, 403, 406, 407, 417, 421, 423, 429, 450, 510, 528, 530, 533, 537, 543, 548, 567, 572, 580, 611, 643, 718], "ζ = 3/2": [40, 46, 55, 58, 71, 83, 91, 103, 104, 109, 112, 114, 138, 141, 146, 151, 151, 159, 162, 163, 173, 191, 234, 245, 255, 255, 266, 267, 276, 278, 282, 326, 327, 349, 358, 358, 359, 364, 370, 402, 404, 406, 418, 421, 423, 430, 449, 498, 527, 529, 532, 536, 544, 550, 569, 571, 583, 610, 644, 718]}}, "density_of_states": {"bin_width_cm-1": 40, "percent_of_modes": [0, 5, 15, 5, 8, 6, 7, 6, 7, 6, 10, 3, 2, 8, 8, 2, 0, 2]}, "mean_frequency_cm-1": 314, "mean_frequency_by_element_cm-1": {"Ba": 99, "Mn": 317, "Sc": 240, "O": 392}, "debye_temperature_of_the_mean_frequency_K": 603, "widest_gap_cm-1": 49, "branch_groups": [{"branches": 47, "range_cm-1": [0, 457], "kinetic_energy_percent": {"O": 52, "Ba": 26, "Mn": 16}}, {"branches": 11, "range_cm-1": [479, 613], "kinetic_energy_percent": {"O": 87, "Mn": 12}}, {"branches": 1, "range_cm-1": [621, 644], "kinetic_energy_percent": {"O": 99}}, {"branches": 1, "range_cm-1": [693, 718], "kinetic_energy_percent": {"O": 96}}], "zero_point_energy_meV_per_atom": 58.4, "vibrational_free_energy_meV_per_atom": {"50 K": 58, "100 K": 56, "200 K": 45, "298 K": 26, "600 K": -70, "1000 K": -253}, "vibrational_entropy_J_per_K_mol_atoms": {"50 K": 1.8, "100 K": 6.1, "200 K": 14.9, "298 K": 22.2, "600 K": 37.6, "1000 K": 49.9}, "isochoric_heat_capacity_J_per_K_mol_atoms": {"50 K": 3.8, "100 K": 9.1, "200 K": 16.4, "298 K": 20.1, "600 K": 23.5, "1000 K": 24.4}, "isochoric_specific_heat_at_298_K_J_per_g_K": 0.422, "mean_on_site_force_constant_N_per_m": {"Ba": 87, "Mn": 393, "Sc": 164, "O": 166}, "rms_displacement_along_one_axis_at_298_K_Å": {"Ba": 0.083, "Mn": 0.063, "Sc": 0.071, "O": 0.085}, "rms_displacement_along_one_axis_at_0_K_Å": {"Ba": 0.037, "Mn": 0.036, "Sc": 0.042, "O": 0.058}, "rms_displacement_by_axis_at_298_K_Å": {"Ba": {"c": 0.091, "perpendicular to c": 0.079}, "Mn": {"c": 0.064, "perpendicular to c": 0.063}, "Sc": {"c": 0.066, "perpendicular to c": 0.073}, "O": {"c": 0.086, "perpendicular to c": 0.084}}}, "structure": {"cell": {"a": 5.736, "c": 27.969}, "sites": [["Ba", "6c", 0, 0, 0.2138], ["Ba", "6c", 0, 0, 0.3713], ["Mn", "3a", 0, 0, 0], ["Mn", "6c", 0, 0, 0.0903], ["Sc", "3b", 0, 0, 0.5], ["O", "18h", 0.1467, 0.8533, 0.9568], ["O", "18h", 0.1592, 0.8408, 0.1246]], "relaxed_in": "r²SCAN+U (U = 1.7 eV on Mn)", "starting_structure": "a guess, made by putting other elements into another crystal's structure, and relaxing or resizing it with learned potentials"}, "ground_state": {"method": "r²SCAN+U", "program": "dft", "energy_above_hull_meV_per_atom": 0, "magnetic_order": "antiferromagnetic", "kind_of_order_is_decided_in_this_method": false}, "notes_on_the_results": {"notes": ["The zone's boundary is listed only where a wave doubles the cell. The softest mode there has 52% of its kinetic energy on Ba, 26% on O and 16% on Mn, and moves the atoms mostly perpendicular to c. O moves furthest.", "It's calculated as a metal, without LO–TO splitting, so if the real crystal has a gap, the top of each band of modes may be too low.", "The forces are those of its calculated antiferromagnetic order at 0 K.", "The remaining notes are on the crystal's structure and ground state.", "The magnetic order is undecided, since the lowest states are too close to rank with confidence.", "In its magnetic order, a distortion strains the crystal by up to 0.7% and shifts atoms by up to 0.02 Å, which is averaged out in the structure that is given.", "The ground state's Fermi level lies less than 0.1 eV below a gap of about 2.6 eV, with 2 holes between them for every 40 atoms. A functional without exact exchange, or a high symmetry, can spread out a carrier that the real crystal traps.", "The crystal comes out as a metal with its U, which suits insulators: a U favours moments, and an order of charges or orbitals that would open a gap can be missed."]}, "run_times": {"this_property": ["r²SCAN+U single point, 179 runs (spin-polarised): from 56 s (40 atoms, 96 k-points) to 13 min (80 atoms, 120 k-points) on 16 vCPUs (AMD EPYC), summing to 13 h.", "phonopy, phonon spectrum and thermal properties from given force constants (20 atoms): 2 s on 4 vCPUs (AMD EPYC).", "phonopy, phonon density of states from given force constants (20 atoms): 2 s on 4 vCPUs (AMD EPYC).", "phonopy, phonon dispersion from given force constants (20 atoms): 1 s on 4 vCPUs (AMD EPYC).", "Together these used 202 vCPU-hours."]}}